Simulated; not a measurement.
{"material": "amorphous Ge₅Te₆₂Se₃₃", "nominal_atomic_percent": {"Ge": 5.0, "Se": 33.0, "Te": 62.0}, "how_its_cells_were_made": "A learned potential (a NEP) cooled 6 melts of about 100 atoms (starting temperature 1200 K) at 0.7 K/ps, under 0.3 GPa, and another, PET-MAD, annealed them. VASP, in r²SCAN+rVV10 without spin, then relaxed each glass's atoms and volume at 0 K. The melts were cooled under a load, which was chosen to bring six trial glasses near their measured densities. So fast a quench leaves more disorder than a real glass has, and the composition may really crystallise or unmix.", "cell": "Number 6 of 6. One cell's values scatter about the glass's.", "atoms_in_the_cell": {"Ge": 5, "Se": 33, "Te": 62}, "structure": {"method": "A learned potential's quench, last relaxed in r²SCAN+rVV10 by our DFT code.", "cubic_cell_side_angstrom": 14.969, "positions_angstrom": {"Ge": [[12.69, 9.84, 7.5], [10.93, 10.16, 2.05], [11.57, 3.34, 5.48], [11.7, 13.21, 7.58], [8.93, 2.91, 2.56]], "Se": [[10.4, 11.93, 9.08], [9.01, 5.03, 1.6], [13.12, 10.06, 2.98], [12.34, 10.7, 9.7], [12.55, 4.72, 3.84], [4.49, 14.23, 9.49], [10.25, 1.33, 9.06], [1.51, 11.62, 9.46], [0.2, 0.57, 1.16], [11.03, 13.9, 4.09], [10.59, 8.71, 7.11], [10.47, 11.94, 0.58], [4.94, 2.14, 6.75], [14.62, 8.5, 7.5], [2.62, 2.64, 1.56], [10.3, 1.47, 1.26], [9.42, 10.25, 3.96], [13.83, 5.9, 9.73], [3.52, 9.46, 7.23], [5.19, 8.21, 0.34], [7.24, 10.36, 8.19], [1.68, 3.8, 5.29], [10.7, 6.88, 9.78], [13.07, 1.61, 6.13], [7.43, 13.88, 8.64], [3.97, 11.87, 4.29], [10.21, 14.44, 6.17], [12.8, 11.7, 6.04], [10.4, 8.09, 0.95], [5.8, 7.92, 5.19], [11.13, 4.64, 7.44], [9.39, 2.56, 4.9], [10.34, 8.23, 4.85]], "Te": [[8.35, 10.33, 14.02], [7.84, 1.4, 8.21], [6.83, 9.12, 11.9], [6.45, 6.8, 13.46], [0.84, 4.55, 1.41], [6.15, 4.22, 0.44], [0.54, 2.31, 10.35], [12.1, 0.98, 12.68], [0.51, 1.77, 13.09], [10.75, 5.74, 12.04], [12.83, 3.84, 11.03], [8.47, 12.49, 12.27], [7.62, 4.86, 11.06], [13.42, 14.72, 8.94], [0.21, 11.95, 1.85], [12.51, 10.38, 13.43], [2.42, 5.77, 7.65], [3.17, 5.19, 11.72], [2.65, 10.28, 2.78], [2.99, 6.44, 1.07], [12.95, 13.62, 11.43], [0.71, 6.79, 4.13], [6.9, 12.32, 6.61], [2.3, 1.72, 6.51], [14.24, 4.27, 13.77], [5.59, 3.98, 5.16], [2.17, 13.87, 0.99], [2.39, 7.23, 10.02], [6.05, 13.63, 13.34], [14.14, 8.74, 11.83], [5.44, 0.63, 11.43], [1.16, 7.52, 13.75], [6.35, 2.06, 2.66], [1.01, 9.42, 5.05], [13.12, 13.88, 1.01], [10.23, 9.58, 12.06], [13.43, 6.39, 5.73], [5.44, 6.34, 7.14], [14.46, 8.75, 0.98], [14.87, 4.48, 7.85], [6.69, 14.74, 4.34], [12.61, 6.72, 0.97], [8.06, 13.17, 2.44], [2.94, 14.47, 4.64], [2.18, 13.81, 13.01], [3.99, 2.66, 14.4], [8.29, 0.48, 14.93], [7.38, 6.41, 3.58], [6.09, 11.72, 1.13], [5.07, 4.02, 10.14], [8.18, 6.79, 8.86], [6.97, 8.9, 2.19], [1.88, 14.12, 9.77], [0.72, 11.43, 12.58], [13.22, 0.43, 3.83], [0.55, 13.37, 5.5], [2.79, 9.83, 13.63], [2.69, 11.93, 7.09], [4.97, 9.85, 9.28], [9.53, 0.86, 11.54], [8.61, 4.84, 6.85], [7.76, 2.83, 13.4]]}}, "density": {"method": "The volume that VASP's r²SCAN+rVV10 gave after the learned potential's quench.", "known_error": "It was about 4% under the measured density in 32 chalcogenide glasses and films.", "g_per_cm3": 5.39}, "thermal_conductivity": {"method": "Calculated by the harmonic theory of Allen and Feldman, in r²SCAN+rVV10 without spin, by our plane-wave PAW DFT code. That relaxed the cell's atoms again at its volume, to 0.003 eV/Å, and found its force constants by perturbation theory, at 300 eV and Γ. They were interpolated to 4×4×4 wavevectors. The long-ranged forces of the Born charges are left out in this cell, where the filled and empty levels at that k-point, which may be a defect's, lie within 0.5 eV, and the levels there are smeared by 0.05 eV. A mode's diffusivity sums its couplings to the others by the heat flux, and we gave that sum's delta function a Gaussian's standard deviation of 0.28 meV, which is four spacings of the lower half of the modes. The modes have Bose–Einstein statistics, and the structure is frozen at every temperature. Anharmonicity, the long free paths of sound waves, any electrons' heat and a film's interfaces are left out.", "known_error": "It usually reads low, and it failed its check on changes. For about 35 chalcogenide glasses and films at room temperature, it gave a median of about 0.75 of the measured value, and 0.6 to 1.15 for eight in ten. Most bulk selenides read about 0.7, as did Ge₂Sb₂Te₅, the best-measured film, while one laboratory's films and two Te-rich glasses mostly read high. It followed the changes among bulk Ge–Ga–Se glasses, but among like tellurides it did worse than assuming none. Other temperatures are unchecked, and many such glasses soften or crystallise below 600 K.", "cautions": ["Some of these results are doubtful; see the notes after them."], "at_300_k_w_per_m_k": 0.146, "along_x_y_and_z_at_300_k_w_per_m_k": [0.138, 0.157, 0.142], "by_temperature_w_per_m_k": {"100 K": 0.138, "150 K": 0.143, "200 K": 0.144, "250 K": 0.145, "300 K": 0.146, "400 K": 0.146, "500 K": 0.146, "600 K": 0.147}, "notes_on_the_results": {"cautions": ["In this cell, some interpolated modes away from Γ are imaginary, and are left out."]}}, "run_times": ["r²SCAN+rVV10 relaxation, perturbation theory and Allen–Feldman sums in our DFT code (100 atoms): 2,920 s on 16 vCPUs (AMD EPYC)."]}